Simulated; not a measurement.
{"formula": "Mo2BC", "space_group": "Cmcm", "property": "relaxed structure and ground state", "method": {"name": "revPBE", "program": "dft", "in_general": "The crystal is relaxed with density functional theory in a plane-wave PAW code, using revPBE, a GGA functional, with spin. DFT starts from a learned potential's guess (PET-MAD or PET-OMat) where that lies near the starting structure, and from the starting structure too where the guess goes far. A few collinear magnetic orders are tried wherever a moment survives, and the relaxation keeps the starting symmetry unless such an order lowers it. All this is at 0 K, for perfectly ordered crystals, without zero-point energy, spin–orbit coupling, a Hubbard U or long-range dispersion forces."}, "structure": {"cell": {"a": 3.115, "b": 17.537, "c": 3.079}, "sites": [["Mo", "4c", 0, 0.0719, 0.25], ["Mo", "4c", 0, 0.3144, 0.25], ["B", "4c", 0, 0.4719, 0.25], ["C", "4c", 0, 0.1912, 0.25]], "relaxed_in": "revPBE", "starting_structure": "a calculated one from the Materials Project", "before_relaxation": {"space_group": "Cmcm", "cell": {"a": 3.115, "b": 17.541, "c": 3.077}, "sites": [["Mo", "4c", 0, 0.0719, 0.25], ["Mo", "4c", 0, 0.3145, 0.25], ["B", "4c", 0, 0.4721, 0.25], ["C", "4c", 0, 0.1912, 0.25]]}}, "values": {"volume_Å3_per_atom": 10.51, "density_g_per_cm3": 8.48, "formation_energy_eV_per_atom": -0.252, "band_gap_eV": 0.0, "magnetic_order": "none"}, "notes_on_the_results": {"notes": ["Relaxed Mo₂BC: space group Cmcm, 8 atoms in the primitive cell, 10.51 Å³ per atom, 8.48 g/cm³", "Neighbours: Mo1 has 1 C at 2.09 Å, 6 B (4 at 2.32 and 2 at 2.35 Å) and 10 Mo (6 at 2.96, 2 at 3.08 and 2 at 3.12 Å). Mo2 has 5 C (1 at 2.16 and 4 at 2.19 Å), 1 B at 2.76 Å and 12 Mo at 2.96 to 3.15 Å [MoC₅B octahedron, uneven bonds]. B has 2 B at 1.83 Å (115° apart) and 7 Mo (4 at 2.32, 2 at 2.35 and 1 at 2.76 Å). C has 6 Mo (1 at 2.09, 1 at 2.16 and 4 at 2.19 Å).", "Formation energy: −0.252 eV per atom, from bcc Mo (space group Im-3m), α-rhombohedral B (space group R-3m) and graphite (space group P6_3/mmc).", "Magnetism: no moments. No lower state came from starting with parallel or opposed spins.", "Band gap (revPBE): none, so it is a metal. The density of states at the Fermi level, averaged over about 0.1 eV, is 0.37 per eV per atom."]}, "run_times": {"this_calculation": ["revPBE single point, 10 runs: from 4 s (8 atoms, 480 k-points, light settings) to 13 s (16 atoms, 192 k-points, spin-polarised, light settings) on 4 vCPUs (AMD EPYC), summing to 75 s.", "revPBE single point, 3 runs (16 atoms, spin-polarised, light settings): from 5 s (196 k-points) to 6 s (240 k-points) on 16 vCPUs (AMD EPYC), summing to 16 s.", "revPBE relaxation (8 atoms, 560 k-points, 6 steps): 8 s on 4 vCPUs (AMD EPYC).", "revPBE relaxation (8 atoms, 1,056 k-points, 4 steps): 5 s on 16 vCPUs (AMD EPYC).", "revPBE single point with band energies (8 atoms, 640 k-points, bands at 418 k-points): 12 s on 4 vCPUs (AMD EPYC).", "Together these used 12 vCPU-minutes."]}}